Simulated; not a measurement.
{"material": "amorphous SiO₂/largely crystalline HfO₂ with an oxide layer of 75% Lu and 25% Ga", "family": "dipole layers between amorphous silica and largely crystalline hafnia", "design": {"dopant": "Ga", "codopant": "Lu", "share": 75}, "added_cations_1e14_per_cm2": {"Ga": 1.81, "Lu": 5.44}, "method": "Learned potentials made this structure. NEP89 quenched the two films, and PET-MAD relaxed them, and then, with every mass set to 25 u, melted the middle of the stack at 5000 K, held it at 3200 K for 4.5 ps, cooled it to 1400 K in 9 ps and then to 100 K, and relaxed it. r²SCAN at 500 eV (PAW, Γ point, dipole correction) then relaxed it for up to 12 steps, towards 0.12 eV/Å. Atoms tagged 0 stayed where the potentials put them, and those tagged 2 moved as one body. The undoped stacks' and crystalline oxides' values were calculated beforehand in the DFT code, with the same PAW files. A threshold shift is the vacuum step of a blank, which is the same stack with a layer of HfO₂, less this stack's.", "check_against_measurements": "This method missed its check: for six elements, differences between mean shifts were 0.32 V off, where 0.25 was allowed and predicting no change gives 0.44. That supports a large change's direction, and not its size. The other quantities are unchecked. No measured shift was compared for Ga. No measured shift was compared for Lu.", "limits": "There is no silicon channel, gate metal or fixed charge, and the layer was put at the interface by hand. The potentials have no explicit long-range electrostatics. PET-MAD's energies favour large dipoles more than r²SCAN's do, so it probably exaggerates differences between layers. The slab's free faces can set its gap. The melt's height is fixed by an assumed volume for each oxide, which the added thickness mostly repeats.", "note": "This is one small glass. Its step scatters from glass to glass by 0.6 to 1.2 V, depending on the layer, so only the mean of many is a prediction. A state's shares are as the DFT code divides it among the atoms, and another division would give other shares.", "zero_of_the_shifts": "The blank only adds HfO₂ to HfO₂, which should shift nothing, yet its vacuum step lies 0.26 ± 0.05 V from that of the stack with no layer, for an unknown cause. So the zero of these shifts is unsure by about that much, and those from the blank were mostly more negative than the measured ones. This layer's mean shift is negative from the blank and positive from the stack with no layer, so the calculation doesn't show which way it moves a threshold.", "threshold_shift_of_all_cells_V": {"mean": -0.138, "standard_error": 0.07, "cells": 128, "mean_from_the_stack_with_no_layer": 0.127}, "r2SCAN": {"vacuum_step_hafnia_less_silica_eV": -1.537, "slab_gap_eV": 4.287, "highest_filled_state_shares": {"O": 0.87, "Si": 0.03, "Hf": 0.0, "Ga": 0.0, "Lu": 0.09}, "lowest_empty_state_shares": {"O": 0.56, "Si": 0.04, "Hf": 0.15, "Ga": 0.09, "Lu": 0.15}, "threshold_shift_V": 0.568, "largest_force_left_eV_per_angstrom": 0.359, "dopants": {"Ga": {"effective_coordination_number": 3.71, "oxygen_bond_angstrom": 1.857, "share_of_its_oxygens_on_Si": 0.5, "share_of_its_oxygens_on_Hf": 0.33}, "Lu": {"effective_coordination_number": 4.71, "oxygen_bond_angstrom": 2.19, "share_of_its_oxygens_on_Si": 0.68, "share_of_its_oxygens_on_Hf": 0.36}}, "Si_O_Si_bridges": 38, "oxygens_on_one_Si": 20, "O_O_bonds": 0}, "structure_from_the_learned_potentials": {"cell_angstrom": [10.5, 10.5, 29.0], "elements": "O O O Si O O Si O O Si Si Si O O Si Si O Si O Si O Si Si Si O O Si O Si O O O Si Si O O Si O O Si O O Si O O O O O O O O O O Si O Si Si O O Si O O O O O O O O Si O O O O Hf Hf O O O O O O O O Hf Hf O O Hf O O O Hf O O O O Hf Hf O O O O Hf O Hf O O O Hf O Hf Hf O O O O O Hf Hf Hf O O O Hf Hf O O Hf O Hf O O O Hf O Hf O O O O Hf O Hf O O O Ga Lu O Lu O Lu O O O O Lu O O Ga Lu O Lu O", "tags": "01101111001111000100001000001101110101111011110100001100111001111000101021211221222121121211111111222211122221221211122112212211122222112112221111111111111111111111", "positions_angstrom": [[9.99, 1.163, 5.401], [6.429, 1.213, 10.899], [1.603, 2.282, 16.081], [6.334, 0.602, 7.191], [10.181, 8.407, 9.405], [6.609, 5.906, 12.212], [6.795, 4.293, 12.069], [0.712, 3.343, 14.008], [8.33, 4.993, 7.894], [7.31, 4.896, 9.158], [10.216, 1.865, 9.31], [4.7, 8.55, 10.009], [8.549, 10.123, 10.686], [0.312, 0.385, 9.592], [10.016, 8.405, 7.782], [2.273, 7.023, 7.011], [2.165, 5.665, 6.113], [7.125, 7.106, 11.2], [5.89, 4.426, 8.477], [10.462, 2.546, 6.19], [2.137, 4.033, 8.182], [7.879, 7.685, 5.968], [3.856, 3.577, 11.4], [8.198, 4.75, 6.277], [9.816, 9.944, 7.281], [5.176, 10.099, 6.639], [4.969, 8.501, 6.861], [7.59, 0.715, 6.172], [4.833, 0.813, 11.109], [7.299, 6.429, 9.737], [8.616, 7.689, 7.405], [3.787, 2.023, 10.883], [2.872, 7.277, 16.825], [10.117, 9.686, 10.405], [2.608, 6.528, 8.536], [7.56, 4.088, 10.604], [9.007, 10.452, 5.956], [5.162, 0.398, 18.145], [3.65, 4.621, 10.199], [7.614, 0.687, 9.899], [2.799, 3.871, 12.598], [3.49, 7.952, 6.416], [6.474, 7.57, 15.524], [8.388, 7.768, 11.938], [8.572, 1.878, 9.413], [5.348, 3.595, 11.996], [8.546, 9.016, 5.204], [0.275, 2.752, 10.496], [6.987, 0.029, 8.556], [0.841, 7.789, 7.06], [8.214, 6.169, 5.434], [1.482, 3.083, 5.83], [3.617, 7.904, 10.977], [0.857, 9.628, 13.375], [6.249, 7.796, 6.123], [5.566, 3.624, 7.078], [2.326, 5.17, 9.381], [6.564, 8.911, 16.466], [4.461, 10.175, 10.051], [2.477, 4.132, 6.598], [10.492, 2.224, 7.773], [7.327, 3.568, 13.451], [6.048, 8.316, 10.987], [4.823, 0.289, 12.675], [5.354, 7.744, 14.392], [5.664, 2.043, 7.391], [4.088, 3.887, 6.45], [4.992, 8.235, 8.45], [0.478, 1.984, 14.895], [6.736, 4.058, 6.03], [1.179, 5.381, 10.465], [9.41, 3.754, 5.847], [3.537, 0.377, 21.782], [9.102, 0.401, 19.675], [2.124, 5.634, 22.267], [2.381, 2.155, 20.077], [2.332, 9.121, 20.036], [8.745, 2.135, 23.747], [8.747, 9.131, 23.748], [2.406, 5.587, 20.187], [1.009, 0.384, 21.982], [6.26, 3.885, 21.982], [0.687, 9.135, 23.794], [6.373, 5.572, 18.413], [10.041, 0.383, 23.374], [10.056, 5.816, 19.299], [10.282, 3.652, 17.972], [2.125, 9.133, 22.267], [9.512, 1.797, 15.465], [8.746, 5.635, 23.749], [10.139, 8.722, 14.089], [9.001, 3.839, 19.591], [7.63, 2.16, 20.015], [4.876, 2.217, 19.801], [7.372, 7.379, 18.416], [7.616, 3.94, 18.052], [3.45, 7.343, 19.686], [6.302, 2.12, 18.333], [8.788, 7.378, 21.79], [3.495, 9.131, 23.74], [8.789, 0.379, 21.791], [0.687, 2.134, 23.795], [1.042, 9.348, 17.978], [4.842, 8.974, 19.794], [0.844, 5.352, 17.767], [6.261, 0.386, 21.982], [3.536, 3.881, 21.784], [1.008, 3.884, 21.979], [4.788, 7.384, 23.369], [7.641, 5.526, 20.14], [7.377, 9.135, 22.275], [2.123, 2.135, 22.267], [7.642, 9.223, 20.16], [5.935, 2.134, 23.795], [4.746, 3.182, 14.784], [7.692, 0.355, 18.183], [10.19, 2.138, 19.945], [4.788, 0.383, 23.367], [10.041, 3.883, 23.373], [1.162, 2.146, 18.358], [10.346, 0.574, 17.987], [1.01, 7.383, 21.981], [6.262, 7.385, 21.984], [3.708, 3.936, 19.611], [4.788, 3.883, 23.368], [5.935, 5.633, 23.796], [4.88, 5.698, 19.722], [6.336, 9.231, 18.471], [6.754, 1.876, 16.087], [7.375, 2.135, 22.274], [3.494, 2.132, 23.738], [3.496, 5.635, 23.739], [0.688, 5.632, 23.794], [10.041, 7.383, 23.373], [9.838, 8.964, 16.788], [8.878, 7.409, 19.747], [3.538, 7.379, 21.782], [5.19, 3.868, 17.811], [1.819, 7.195, 18.229], [8.786, 3.882, 21.791], [7.376, 5.634, 22.276], [5.935, 9.136, 23.795], [3.736, 0.353, 19.641], [10.129, 8.997, 19.534], [4.263, 7.367, 17.686], [0.332, 9.562, 11.832], [9.752, 7.6, 15.608], [4.154, 8.642, 12.906], [2.226, 8.669, 16.361], [6.226, 1.552, 13.895], [2.352, 3.907, 18.098], [8.448, 0.196, 16.136], [2.602, 5.844, 16.092], [2.271, 8.953, 13.531], [10.313, 6.045, 16.25], [8.004, 7.551, 14.82], [6.464, 3.973, 15.622], [6.394, 6.077, 16.287], [0.83, 0.645, 13.971], [8.35, 8.822, 13.389], [2.756, 3.858, 14.966], [2.363, 0.414, 18.159], [0.75, 4.01, 11.939], [7.633, 10.375, 14.026]]}, "structure_after_r2SCAN": {"cell_angstrom": [10.5, 10.5, 29.0], "elements": "O O O Si O O Si O O Si Si Si O O Si Si O Si O Si O Si Si Si O O Si O Si O O O Si Si O O Si O O Si O O Si O O O O O O O O O O Si O Si Si O O Si O O O O O O O O Si O O O O Hf Hf O O O O O O O O Hf Hf O O Hf O O O Hf O O O O Hf Hf O O O O Hf O Hf O O O Hf O Hf Hf O O O O O Hf Hf Hf O O O Hf Hf O O Hf O Hf O O O Hf O Hf O O O O Hf O Hf O O O Ga Lu O Lu O Lu O O O O Lu O O Ga Lu O Lu O", "tags": "01101111001111000100001000001101110101111011110100001100111001111000101021211221222121121211111111222211122221221211122112212211122222112112221111111111111111111111", "positions_angstrom": [[9.99, 1.163, 5.401], [6.355, 1.221, 10.869], [1.568, 2.095, 15.773], [6.334, 0.602, 7.191], [10.158, 8.404, 9.397], [6.532, 5.884, 12.13], [6.776, 4.293, 11.96], [0.673, 3.446, 13.918], [8.33, 4.993, 7.894], [7.31, 4.896, 9.158], [10.194, 1.881, 9.314], [4.642, 8.575, 9.962], [8.463, 10.114, 10.673], [0.269, 0.403, 9.684], [10.016, 8.405, 7.782], [2.273, 7.023, 7.011], [2.165, 5.665, 6.113], [7.036, 7.102, 11.131], [5.89, 4.426, 8.477], [10.462, 2.546, 6.19], [2.137, 4.033, 8.182], [7.879, 7.685, 5.968], [3.831, 3.593, 11.312], [8.198, 4.75, 6.277], [9.816, 9.944, 7.281], [5.176, 10.099, 6.639], [4.969, 8.501, 6.861], [7.59, 0.715, 6.172], [4.728, 0.847, 10.961], [7.207, 6.435, 9.677], [8.616, 7.689, 7.405], [3.737, 2.085, 10.685], [2.726, 7.346, 16.393], [10.024, 9.668, 10.391], [2.608, 6.528, 8.536], [7.612, 4.089, 10.56], [9.007, 10.452, 5.956], [4.984, 0.354, 17.647], [3.667, 4.703, 10.175], [7.571, 0.708, 9.89], [2.782, 3.85, 12.513], [3.49, 7.952, 6.416], [6.409, 7.507, 15.16], [8.371, 7.695, 11.789], [8.549, 1.884, 9.418], [5.349, 3.545, 11.88], [8.546, 9.016, 5.204], [0.243, 2.825, 10.457], [6.987, 0.029, 8.556], [0.841, 7.789, 7.06], [8.214, 6.169, 5.434], [1.482, 3.083, 5.83], [3.504, 7.956, 10.869], [0.731, 9.662, 13.331], [6.249, 7.796, 6.123], [5.566, 3.624, 7.078], [2.326, 5.181, 9.356], [6.522, 8.879, 16.039], [4.409, 10.198, 9.913], [2.477, 4.132, 6.598], [10.492, 2.224, 7.773], [7.381, 3.543, 13.273], [5.963, 8.325, 10.974], [4.615, 0.332, 12.518], [5.253, 7.663, 14.079], [5.664, 2.043, 7.391], [4.088, 3.887, 6.45], [4.992, 8.235, 8.45], [0.422, 2.001, 14.603], [6.736, 4.058, 6.03], [1.166, 5.444, 10.405], [9.41, 3.754, 5.847], [3.368, 0.33, 21.274], [8.937, 0.354, 19.22], [1.956, 5.587, 21.759], [2.211, 2.171, 19.566], [2.172, 9.048, 19.56], [8.577, 2.088, 23.239], [8.579, 9.084, 23.24], [2.221, 5.496, 19.649], [0.841, 0.338, 21.474], [6.092, 3.839, 21.474], [0.519, 9.088, 23.286], [6.244, 5.505, 18.017], [9.872, 0.337, 22.866], [9.894, 5.788, 18.832], [10.184, 3.625, 17.522], [1.957, 9.087, 21.76], [9.44, 1.788, 15.116], [8.578, 5.589, 23.241], [9.957, 9.042, 14.278], [8.861, 3.806, 19.095], [7.465, 2.154, 19.533], [4.715, 2.119, 19.377], [7.108, 7.332, 18.04], [7.506, 3.89, 17.503], [3.358, 7.284, 19.217], [6.146, 2.039, 17.899], [8.62, 7.332, 21.282], [3.327, 9.085, 23.232], [8.62, 0.333, 21.283], [0.518, 2.088, 23.287], [0.917, 9.247, 17.789], [4.681, 8.971, 19.389], [0.762, 5.314, 17.386], [6.093, 0.34, 21.474], [3.367, 3.834, 21.276], [0.839, 3.837, 21.471], [4.62, 7.337, 22.861], [7.497, 5.428, 19.642], [7.208, 9.088, 21.767], [1.955, 2.088, 21.759], [7.48, 9.186, 19.656], [5.766, 2.088, 23.287], [4.804, 3.199, 14.579], [7.51, 0.303, 17.754], [10.023, 2.061, 19.422], [4.62, 0.336, 22.86], [9.872, 3.837, 22.865], [1.004, 2.06, 17.852], [10.172, 0.402, 17.449], [0.842, 7.336, 21.473], [6.093, 7.339, 21.476], [3.559, 3.864, 19.11], [4.62, 3.837, 22.86], [5.767, 5.587, 23.288], [4.704, 5.684, 19.256], [6.14, 9.179, 18.013], [6.718, 1.783, 15.732], [7.207, 2.088, 21.766], [3.325, 2.085, 23.23], [3.327, 5.588, 23.231], [0.52, 5.586, 23.286], [9.872, 7.336, 22.865], [9.493, 8.342, 17.092], [8.79, 7.477, 19.142], [3.369, 7.333, 21.274], [5.042, 3.805, 17.494], [1.745, 7.139, 17.82], [8.617, 3.836, 21.283], [7.208, 5.588, 21.768], [5.767, 9.09, 23.287], [3.612, 0.319, 19.178], [10.043, 9.096, 19.421], [4.134, 7.556, 17.214], [0.068, 9.389, 11.871], [9.578, 7.506, 15.457], [3.998, 8.693, 12.774], [1.895, 8.676, 16.019], [6.104, 1.562, 13.593], [2.268, 3.844, 17.5], [8.35, 0.173, 15.761], [2.598, 5.91, 15.663], [2.09, 8.886, 13.422], [10.323, 5.936, 15.776], [7.947, 7.479, 14.483], [6.632, 3.934, 15.316], [6.317, 6.028, 15.922], [0.814, 0.75, 13.598], [8.324, 8.879, 13.129], [2.813, 3.82, 14.865], [2.195, 0.342, 17.774], [0.689, 4.126, 11.884], [7.503, 10.383, 13.7]]}, "run_times": ["melt and quench of 2 cells with the learned potential PET-MAD, 64 runs (164 atoms): 2,304 to 6,166 s each on 4 vCPUs (AMD EPYC, Intel Xeon).", "r²SCAN relaxation, 128 runs (164 atoms): 111 to 1,505 s each on 16 vCPUs (AMD EPYC, Intel Xeon).", "HSE06 single point, 4 runs (164 atoms): 470 to 1,416 s each on 16 vCPUs (AMD EPYC, Intel Xeon)."]}